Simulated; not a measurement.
{"formula": "CaZrIrO6", "space_group": "P-31c", "property": "altermagnetism and spin splitting", "method": {"name": "r²SCAN", "program": "dft", "known_error": "Its classing of a given order agreed with a second analysis for all 137 antiferromagnets in our tests, so it is as sure as the calculated order and structure."}, "notes": ["These values belong to the calculated collinear order, which may well not be the real one, and another order would have others.", "The values leave out spin–orbit coupling.", "The remaining notes are on the crystal's structure and ground state.", "With spin–orbit coupling a gap in r²SCAN is usually too narrow, so it needn't be nearer the real one than the gap without.", "The magnetic orders were compared without spin–orbit coupling, which is strong on Ir, and can change which is lowest.", "r²SCAN can choose the wrong magnetic order, or give one to a crystal that really has none."], "caution": "The crystal's structure or ground state is in some doubt; see the notes after the results.", "values": {"is_altermagnet": false, "largest_spin_moment_within_a_sphere_μB": 1.15}, "structure": {"cell": {"a": 5.322, "c": 9.85}, "sites": [["Ca", "2b", 0, 0, 0], ["Zr", "2c", "1/3", "2/3", 0.25], ["Ir", "2d", "2/3", "1/3", 0.25], ["O", "12i", 0.0233, 0.3744, 0.6409]], "relaxed_in": "r²SCAN", "starting_structure": "a calculated one from the Alexandria database"}, "ground_state": {"method": "r²SCAN", "program": "dft", "energy_above_hull_meV_per_atom": 75, "magnetic_order": "antiferromagnetic", "kind_of_order_is_decided_in_this_method": false}, "notes_on_the_results": {"notes": ["In the calculated order, spins are opposed in 2/3 of the Ir–Ir pairs at 5.32 Å and in 2/3 at 5.80 Å. The real crystal's pattern can be another.", "It isn't an altermagnet, since a translation takes one spin's atoms to the other's, which makes the two spins' bands the same at every k-point. None of the orders that were searched is one.", "The remaining notes are on the crystal's structure and ground state.", "The magnetic order is undecided, since the states that were compared may fill their orbitals differently.", "The ground state's band edges weren't searched for again with spin–orbit coupling, so its gap with that may be too wide.", "Without a U, the gap in r²SCAN of a compound with moments on an open d shell can be several times too narrow."]}}